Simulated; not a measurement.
{"formula": "BaZnV2O7", "space_group": "P2_1/c", "property": "refractive index and optical absorption", "method": {"name": "r²SCAN by independent particles, moved to HSE06's gap, without excitons, local fields, phonons or spin–orbit coupling", "program": "dft", "known_error": "In our tests on 54 crystals with direct gaps over 1.2 eV, it missed the refractive index measured below the gap by 3% on average, while Abbe numbers were about a quarter too high, and absorption near the edge was often only half the measured."}, "notes": ["The onsets share the error of HSE06's gap. In our tests on 35 oxides of early transition metals to which it gave over 4 eV, HSE06's gap was always wider than the measured one, mostly an edge of absorption, by 1.0 eV on average.", "The remaining notes are on the crystal's structure and ground state.", "In our tests on thirteen oxides of pentavalent V, the gap in r²SCAN was from 13% narrower than the measured one to 30% wider, and more often wider."], "caution": "The crystal's structure or ground state is in some doubt; see the notes after the results.", "values": {"refractive_index_at_long_wavelengths": 2.0, "electronic_permittivity": 3.98, "refractive_index_at_589_nm": 2.05, "refractive_index_at_589_nm_by_polarisation": {"perpendicular to the ab plane": 1.99, "along b": 2.07, "along a": 2.09}, "birefringence_at_long_wavelengths": 0.092, "birefringence_at_589_nm": 0.107, "abbe_number": 27, "onset_of_direct_absorption_at_1_per_μm_eV": 4.85, "onset_above_band_gap_eV": 0.1, "onset_of_direct_absorption_at_10_per_μm_eV": 4.98, "direct_absorption_at_589_nm_per_μm": 0, "efficiency_of_an_ideal_solar_cell_0.5_μm_thick_by_direct_absorption_percent": 0.0}, "structure": {"cell": {"a": 5.561, "b": 15.182, "c": 8.762, "beta": 122.33}, "sites": [["Ba", "4e", 0.069, 0.2161, 0.353], ["Zn", "4e", 0.0728, 0.5494, 0.867], ["V", "4e", 0.4161, 0.0631, 0.2134], ["V", "4e", 0.4165, 0.6323, 0.6668], ["O", "4e", 0.2185, 0.1421, 0.7099], ["O", "4e", 0.2222, 0.5534, 0.1311], ["O", "4e", 0.2397, 0.053, 0.3216], ["O", "4e", 0.2694, 0.7156, 0.5234], ["O", "4e", 0.2976, 0.6369, 0.808], ["O", "4e", 0.312, 0.5268, 0.5581], ["O", "4e", 0.3495, 0.1616, 0.1201]], "relaxed_in": "r²SCAN", "starting_structure": "a calculated one from the Materials Project"}, "ground_state": {"method": "r²SCAN", "program": "dft", "energy_above_hull_meV_per_atom": 0, "magnetic_order": "none"}, "notes_on_the_results": {"notes": ["Every transition is moved up by 1.22 eV, which makes the least direct gap 4.75 eV, as in HSE06. That is also its band gap, to within 0.02 eV.", "The transition across r²SCAN's least direct gap, at Γ, is weak: its Kane energy 2|p|²/m is 0.11 eV, as a mean over polarisations. That is summed over the 2 transitions within about 0.03 eV of the lowest. The first transition at that point whose mean Kane energy is 1 eV or more lies 0.37 eV higher.", "Some polarisation reaches 1 per μm at 4.75 eV, and at 4.97 eV all of them do, a spread of 0.22 eV. The first polarisation lies nearly perpendicular to the bc plane and the last along b, 90° apart.", "Up to 12 eV, the mean ε₂, smoothed, has peaks of 5.1 at 6.0 eV and 5.4 at 7.7 eV.", "The remaining notes are on the crystal's structure and ground state.", "Learned potentials relaxed some other structures of this formula and put them higher, and DFT didn't calculate them, so one may still be lower."]}, "run_times": {"this_property": ["HSE06 single point with band energies (44 atoms, 10 k-points, bands at 9 k-points): 97 s on 16 vCPUs (AMD EPYC).", "r²SCAN single point with independent-particle optics, 2 runs (44 atoms, 24 k-points): 45 s (1 k-point for the optics, 136 empty bands) and 18 min (193 empty bands) on 16 vCPUs (AMD EPYC).", "Together these used 5.3 vCPU-hours."]}}